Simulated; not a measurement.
{"formula": "Cs2CuZnCl6", "space_group": "I4/mmm", "property": "orbital make-up of the electronic states", "method": {"name": "r²SCAN+U+rVV10 (U = 3 eV on Cu), with Löwdin's projections of the states", "program": "our DFT code", "known_error": "In our tests on eleven compounds of Cr to Ni, VASP's U, which acts on other orbitals than our DFT code's, gave the d states 1 to 9 points more of the valence edge, in one made the lowest empty state another band's, and moved the d states' centre up by up to 0.4 eV and the anion's p down by up to 0.6 in the five where those were compared, while another choice of orbitals often changes a share by 10 to 60% of itself."}, "notes": ["Our DFT code projects the states on free atoms' orbitals, made orthogonal by Löwdin's method, and our own script averages over energy, so counts and shares are approximate.", "A shell's centre is the mean energy of the middle 80% of its filled states, over all its element's atoms, and its marks are the means around their 10% and 90% points. Its count includes its share of the bonds, so a formally empty shell has one too.", "In our tests against measurement (in arXiv:1505.05245 and arXiv:2007.11150), r²SCAN put the d states of Zn and Cd 1.6 to 3.2 eV too high.", "Energies are from the valence-band top, and states are counted down to −12 eV, or −17 for Cs 5p, Zn 3d and Cl 3p. A shell may have gaps between its marks, so its centre is a mean and needn't be a level. Weight in a distant band can pull a mark far out, and the centre too.", "The U lowers the filled states of the shell that it acts on and raises the empty ones, so these figures depend on its size.", "The shares of the highest filled and the lowest empty state are means over any states that are degenerate with them. Those within 0.3 eV can differ, since a flatter band nearby can outweigh that state.", "The rest of the states lies in shells that aren't named, such as most elements' outer s, or in no orbital, as between the atoms. Most metals' empty p shells aren't projected on, so their neighbours' counts and shares take in part of that weight.", "The empty d shell of Cs isn't projected on, so the other atoms' shares take in part of that weight.", "These states are calculated without spin–orbit coupling, which would split Cs 5p.", "The remaining notes are on the crystal's structure and ground state.", "In our tests on five chlorides and bromides, the gap in r²SCAN with a U was up to 1.5 eV too narrow.", "r²SCAN+U+rVV10 can choose the wrong magnetic order, or give one to a crystal that really has none."], "caution": "The crystal's structure or ground state is in some doubt; see the notes after the results.", "structure": {"cell": {"a": 7.056, "c": 10.364}, "sites": [["Cs", "4d", 0, 0.5, 0.25], ["Cu", "2a", 0, 0, 0], ["Zn", "2b", 0, 0, 0.5], ["Cl", "4e", 0, 0, 0.2867], ["Cl", "8h", 0.2304, 0.2304, 0]], "relaxed_in": "r²SCAN+U+rVV10 (U = 3 eV on Cu)", "starting_structure": "a calculated one from the Alexandria database"}, "values": {"filled_shells": {"Cs 5p": {"electrons_per_atom": 6.0, "centre_eV": -5.93, "lower_mark_eV": -6.1, "upper_mark_eV": -5.2}, "Cu 3d": {"electrons_per_atom": 9.4, "centre_eV": -3.27, "lower_mark_eV": -4.6, "upper_mark_eV": -1.5}, "Zn 3d": {"electrons_per_atom": 10.0, "centre_eV": -5.6, "lower_mark_eV": -6.0, "upper_mark_eV": -4.9}, "Cl 3p": {"electrons_per_atom": 5.7, "centre_eV": -1.58, "lower_mark_eV": -4.0, "upper_mark_eV": -0.5}}, "shares_within_0.3_eV_of_the_valence_band_top_percent": {"Cl 3p": 90, "Cu 3d": 7, "Zn 3d": 2, "the rest": 1}, "shares_within_0.3_eV_of_the_conduction_band_bottom_percent": {"Cu 3d": 50, "Cl 3p": 44, "Zn 3d": 1, "the rest": 5}, "shares_of_the_highest_filled_state_percent": {"Cl 3p": 85, "Cu 3d": 11, "Zn 3d": 3, "the rest": 2}, "shares_of_the_lowest_empty_state_percent": {"Cu 3d": 50, "Cl 3p": 43, "Zn 3d": 1, "the rest": 7}}, "ground_state": {"method": "r²SCAN+U+rVV10", "program": "our DFT code", "energy_above_hull_meV_per_atom": 30, "magnetic_order": "antiferromagnetic"}, "notes_on_the_results": {"notes": ["The highest energy at which Cs 5p holds most of the states is −5.77 eV, with no empty range between that and the next filled states.", "The remaining notes are on the crystal's structure and ground state.", "The electrons with a U may settle in several states, and this is the lowest that a search found in this cell."]}, "run_times": {"this_property": ["Our DFT code, r²SCAN+U+rVV10 single point with density of states (20 atoms, 5×5×5 k-mesh, 10×10×10 k-mesh for the density of states, spin-polarised): 4.5 min on 16 vCPUs (Intel Xeon)."]}}